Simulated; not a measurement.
{"formula": "La2Au2Zn15", "space_group": "R-3m", "property": "relaxed structure and formation energy", "method": {"name": "r²SCAN", "program": "dft", "known_error": "On alloys and other crystals with few anions or none in our tests, it missed measured formation enthalpies by 0.05 eV per atom and volumes by 1.5% on average. Its competing phases and elements may have used any of our builds. Put on one zero, their energies agreed within 0.13 meV per atom in nine of ten, but about one magnetic run in fifty ended in another state."}, "notes": ["A learned potential took the relaxation's first steps, and DFT finished it. No distortion of lower symmetry was looked for, except any that an order of spins or orbitals brings, so the crystal may be unstable against one.", "The values with spin–orbit coupling rest on a further run, with no atom moved. All the others leave it out.", "The hull is built from a list of measured and predicted phases of these elements, in the same method. Most of those were relaxed by a learned potential and then loosely by DFT, which in a few left the potential's cell as it was.", "In our tests the cohesive energies of 22 transition metals missed by 0.4 eV per atom on average, and a compound carries its elements' errors in proportion.", "The states at the Fermi level are averaged over about 0.1 eV.", "A label such as Zn1 counts that element's sites, in the structure's order.", "The formation energy is relative to double hcp La, fcc Au and hcp Zn.", "Our list of phases has no other structure of this formula, so none was compared."], "values": {"formation_energy_eV_per_atom": -0.339, "energy_above_hull_meV_per_atom": 13, "cohesive_energy_eV_per_atom": 2.27, "band_gap_eV": 0.0, "states_at_fermi_level_per_eV_per_atom": 0.34, "unenhanced_sommerfeld_coefficient_mJ_per_K2_per_mol_of_atoms": 0.8, "density_g_per_cm3": 8.68, "volume_Å3_per_atom": 16.65, "magnetic_order": "none", "formation_energy_with_spin_orbit_eV_per_atom": -0.343, "band_gap_with_spin_orbit_eV": 0.0, "states_at_fermi_level_with_spin_orbit_per_eV_per_atom": 0.34, "dimensions_of_bonding": 3, "is_polar": false, "nearest_neighbours_Å": {"Zn–Zn": 2.58, "Au–Zn": 2.73, "La–Au": 3.08}, "neighbours": {"La": "1 Au at 3.08 Å and 18 Zn at 3.24 to 3.50 Å", "Au": "12 Zn (3 at 2.73, 3 at 2.82 and 6 at 3.00 Å), 1 Au at 2.92 Å and 1 La at 3.08 Å", "Zn1": "8 Zn (4 at 2.60 and 4 at 2.65 Å), 2 Au at 2.73 Å and 2 La at 3.50 Å [icosahedron]", "Zn2": "8 Zn at 2.60 to 2.83 Å, 2 Au at 3.00 Å and 2 La at 3.25 Å [distorted icosahedron]", "Zn3": "8 Zn at 2.58 to 2.83 Å, 1 Au at 2.82 Å and 3 La (1 at 3.24, 1 at 3.41 and 1 at 3.45 Å) [distorted icosahedron]"}, "lowest_mixture_of_other_formulas": [{"formula": "La2Zn17", "space_group": "R-3m", "share_of_atoms": 0.5, "formation_energy_eV_per_atom": -0.298, "structure_is_from": "the Materials Project"}, {"formula": "LaAu2Zn9", "space_group": "I4_1/amd", "share_of_atoms": 0.406, "formation_energy_eV_per_atom": -0.356, "structure_is_from": "Alexandria"}, {"formula": "LaAu2Zn2", "space_group": "I4/mmm", "share_of_atoms": 0.094, "formation_energy_eV_per_atom": -0.622, "structure_is_from": "OQMD"}], "energy_above_that_mixture_meV_per_atom": 13}, "structure": {"cell": {"a": 9.074, "c": 13.306}, "sites": [["La", "6c", 0, 0, 0.3412], ["Au", "6c", 0, 0, 0.1096], ["Zn", "9d", 0.5, 0, 0.5], ["Zn", "18f", 0.2883, 0, 0], ["Zn", "18h", 0.1634, 0.8366, 0.4897]], "relaxed_in": "r²SCAN", "before_relaxation": {"source": "a calculated one from the Alexandria database", "space_group": "R-3m", "cell": {"a": 9.176, "c": 13.475}, "sites": [["La", "6c", 0, 0, 0.3406], ["Au", "6c", 0, 0, 0.1093], ["Zn", "9d", 0.5, 0, 0.5], ["Zn", "18f", 0.2898, 0, 0], ["Zn", "18h", 0.1629, 0.8371, 0.4876]]}}, "notes_on_the_results": {"notes": ["The relaxed crystal is itself among the listed phases, one from Alexandria.", "No lower state came from starting with parallel spins."]}, "run_times": {"relaxation_and_ground_state": ["The learned potential PET-MAD, first guess at the structure, which DFT may not use (19 atoms): 11 s on 4 vCPUs (AMD EPYC).", "r²SCAN single point, 2 runs (19 atoms): 14 s (108 k-points, light settings) and 17 s (32 k-points, spin-polarised) on 4 vCPUs (AMD EPYC).", "r²SCAN single point, 3 runs (19 atoms): from 8 s (108 k-points, spin-polarised, light settings) to 18 s (7×7×7 k-mesh) on 16 vCPUs, summing to 37 s.", "r²SCAN relaxation (19 atoms, 112 k-points, 4 steps): 13 s on 16 vCPUs (Intel Xeon).", "r²SCAN single point with band energies (19 atoms, 175 k-points, bands at 95 k-points): 20 s on 16 vCPUs (AMD EPYC).", "r²SCAN single point with density of states (19 atoms, 80 k-points, 640-point k-mesh for the density of states): 13 s on 16 vCPUs (AMD EPYC).", "r²SCAN+SOC single point with density of states (19 atoms, 80 k-points, 640-point k-mesh for the density of states): 39 s on 16 vCPUs (AMD EPYC).", "Together these used 35 vCPU-minutes."]}}